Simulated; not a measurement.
{"formula": "Se2S", "space_group": "P2_1", "property": "lattice thermal conductivity", "of": {"temperature_K": 300}, "method": {"name": "the phonons' Boltzmann equation with three-phonon, four-phonon and isotope scattering, and wave-like tunnelling between branches, on forces from r²SCAN+rVV10", "program": "The DFT code, phono3py 4.13 and FourPhonon 1.3, with our own scripts for the force constants", "known_error": "In our test of r²SCAN+rVV10 near 300 K on 14 crystals of layers or chains, and none of molecules, it was typically a factor of 1.4 from the measured value, and mostly too high."}, "notes": ["Se and S are ordered here on sites with like surroundings, over which a real sample may mix them at random. The conductivity is the ordered model's. Scattering by disorder is left out, so the disordered alloy's may be several times lower, above all where it mixes unlike masses.", "The conductivity is a mean over directions, for the perfect lattice as it is at 0 K, whether or not that survives to this temperature.", "The force constants were fitted to the forces in 244 randomly displaced supercells, with Born charges found by perturbation theory with r²SCAN.", "Across weak bonds the value is the least sure: in three layered crystals, other random supercells moved it by 11 to 24%, and the ratio of the best direction to the worst by up to 37%.", "The strongest bonds set the cubic forces' share, which says little of a loosely held atom.", "The carriers' medians are weighted by the heat that each mode carries, and that of the free path needn't be the product of the other two. These medians follow whichever modes still carry the heat, so more scattering can raise them.", "The carriers' speed along a direction is only its part that way, and the figures that name no direction are of the mean.", "Branches are counted from the lowest at each wavevector.", "The phonons' mesh has 1,989 wavevectors, and a listed mode's share of the heat is that of all its equivalent wavevectors together. The modes nearest Γ also stand for the longer waves that the mesh misses, so their shares, and those of the lowest frequencies, depend on the mesh. The four-phonon rates are sampled at random, so the lifetime and share of a mode that is scattered mostly that way can be far off.", "Tunnelling between branches is in the conductivity, and is left out of the shares of the heat and of the medians.", "The grains' walls are taken to scatter every phonon. The values by axis within one grain have the bulk crystal's tunnelling.", "An element's sites are numbered in the order in which the structure lists them.", "Wavevectors q are in the reciprocal axes of the conventional cell.", "The remaining notes are on the crystal's structure and ground state.", "The gap in r²SCAN+rVV10 is typically 20 to 30% too narrow, by our tests."], "caution": "The crystal's structure or ground state is in some doubt; see the notes after the results.", "structure": {"cell": {"a": 4.089, "b": 8.247, "c": 4.764, "beta": 89.32}, "sites": [["Se", "2a", -0.0172, 0, 0.4269], ["Se", "2a", 0.3748, 0.6044, 0.2187], ["S", "2a", -0.0367, 0.197, 0.1092]], "relaxed_in": "r²SCAN+rVV10", "starting_structure": "a calculated one from the Alexandria database"}, "values": {"conductivity_W_per_m_K": 1.5, "conductivity_by_axis_W_per_m_K": {"a": 0.8, "b": 0.47, "c": 3.3}, "isotopically_pure_conductivity_W_per_m_K": 1.5, "conductivity_in_100_nm_grains_W_per_m_K": 1.3, "conductivity_by_axis_within_one_100_nm_grain_W_per_m_K": {"a": 0.7, "b": 0.39, "c": 2.7}, "frequency_below_which_heat_is_carried_in_100_nm_grains_cm-1": {"50%": 49, "90%": 103}, "percent_of_heat_by_the_lowest_three_branches_in_100_nm_grains": 47, "lattice_thermal_diffusivity_mm2_per_s": 1.0, "isochoric_heat_capacity_MJ_per_m3_K": 1.44, "heat_carriers": {"median_free_path_nm": 10, "median_speed_km_per_s": 1.6, "median_lifetime_ps": 5.2, "percent_of_heat_capacity_that_carries_half_the_heat": 3.0}, "heat_carriers_along_the_best_direction": {"median_speed_km_per_s": 1.6, "median_lifetime_ps": 5.2, "percent_of_heat_capacity_that_carries_half_the_heat": 2.0}, "heat_carriers_along_the_worst_direction": {"median_speed_km_per_s": 1.1, "median_lifetime_ps": 6.7, "percent_of_heat_capacity_that_carries_half_the_heat": 0.62}, "frequency_below_which_heat_is_carried_cm-1": {"50%": 44, "90%": 99}, "percent_of_heat_by_frequency_cm-1": {"0 to 20": 14, "20 to 40": 31, "40 to 60": 29, "60 to 80": 11, "80 to 100": 6, "100 to 120": 3, "120 to 140": 3, "over 140": 4}, "percent_of_heat_by_branch": {"1": 15, "2": 14, "3": 22, "4": 15, "5": 14, "6": 7, "7 to 18": 14}, "modes_that_carry_the_most_heat": [{"branch": 3, "at": "q = (0, 1/9, 1/13)", "equivalent_wavevectors": 4, "frequency_cm-1": 27, "speed_km_per_s": 4.4, "lifetime_ps": 22, "percent_of_heat": 2.7}, {"branch": 3, "at": "q = (0, 0, 1/13)", "equivalent_wavevectors": 2, "frequency_cm-1": 26, "speed_km_per_s": 4.7, "lifetime_ps": 28, "percent_of_heat": 2.6}, {"branch": 4, "at": "q = (0, 1/9, 2/13)", "equivalent_wavevectors": 4, "frequency_cm-1": 50, "speed_km_per_s": 4.0, "lifetime_ps": 15, "percent_of_heat": 1.2}, {"branch": 3, "at": "q = (1/17, 1/9, −1/13)", "equivalent_wavevectors": 4, "frequency_cm-1": 28, "speed_km_per_s": 3.8, "lifetime_ps": 13, "percent_of_heat": 1.1}, {"branch": 3, "at": "q = (1/17, 0, −1/13)", "equivalent_wavevectors": 2, "frequency_cm-1": 28, "speed_km_per_s": 4.1, "lifetime_ps": 18, "percent_of_heat": 1.0}, {"branch": 3, "at": "q = (1/17, 0, 0)", "equivalent_wavevectors": 2, "frequency_cm-1": 10, "speed_km_per_s": 1.9, "lifetime_ps": 70, "percent_of_heat": 0.9}, {"branch": 3, "at": "q = (1/17, 1/9, 1/13)", "equivalent_wavevectors": 4, "frequency_cm-1": 29, "speed_km_per_s": 3.8, "lifetime_ps": 11, "percent_of_heat": 0.9}, {"branch": 2, "at": "q = (0, 0, 1/13)", "equivalent_wavevectors": 2, "frequency_cm-1": 9, "speed_km_per_s": 1.8, "lifetime_ps": 62, "percent_of_heat": 0.8}], "heat_capacity_weighted_anharmonic_linewidth_percent_of_frequency": 3.3, "cubic_forces_at_classical_thermal_displacements_percent_of_harmonic": 19, "four_phonon_percent_of_heat_carrying_phonons_scattering": 19, "tunnelling_percent_of_conductivity": 4}, "ground_state": {"method": "r²SCAN+rVV10", "program": "dft", "energy_above_hull_meV_per_atom": 41, "magnetic_order": "none"}, "notes_on_the_results": {"notes": ["The conductivity would be 33% higher without four-phonon scattering, and 10% lower in the relaxation-time approximation.", "Our own correction for the longest sound waves, which phono3py's mesh samples poorly, gives 7% of the conductivity.", "Tunnelling isn't calculated again for the mean values without four-phonon scattering, with one isotope of each element and in grains, but is held at 0.07 W/(m K).", "By the fitted force constants, the lowest optical mode at Γ is 28 cm⁻¹, moving the atoms mostly along a, with 82% of its kinetic energy on Se (42% on Se1 and 41% on Se2) and 18% on S; and the lowest mode of the waves that double the cell, at q = (0, 1/2, 0), is 17 cm⁻¹, moving the atoms mostly along a, with 83% of its kinetic energy on Se (43% on Se2 and 40% on Se1) and 17% on S. Under 40 cm⁻¹ the fit can be off by tens of cm⁻¹, and can hide a weak instability.", "A separate calculation of its harmonic spectrum, by frozen waves, found no imaginary mode at its own wavevectors.", "The remaining notes are on the crystal's structure and ground state.", "Another structure of this formula, one built by analogy with a form of TeSe₂, in space group C2, lies 6 meV per atom below the crystal."]}, "run_times": {"this_property": ["Drawing of randomly displaced supercells: 2 s on 4 vCPUs (Intel Xeon).", "r²SCAN+rVV10 single point, 98 runs: from 7 s (30 atoms, 2×2×2 k-mesh) to 27 s (30 atoms, 3×3×3 k-mesh) on 16 vCPUs (AMD EPYC), summing to 19 min.", "r²SCAN+rVV10 single point, 150 runs: from 11 s (18 atoms, 12 k-points) to 28 s (24 atoms, 12 k-points) on 4 vCPUs (AMD EPYC), summing to 46 min.", "r²SCAN DFPT permittivity and Born charges with their ground state (6 atoms, 108 k-points, further k-points of its own for the field's response): 41 s on 16 vCPUs (AMD EPYC).", "phono3py and FourPhonon, phonon Boltzmann transport with three-phonon scattering and randomly sampled four-phonon processes, after a fit of force constants to given forces (6 atoms, 1,989 three-phonon q-points): 5.9 min on 16 vCPUs (AMD EPYC).", "Together these used 9.8 vCPU-hours."]}}